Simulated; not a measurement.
{"formula": "Si", "space_group": "Fd-3m", "property": "a dopant's or impurity's charge states, levels and formation energy", "of": {"defect": "As on Si's site"}, "series": ["Guests on Si's site in Si (Fd-3m)", "As on Si's site in different crystals"], "results": {"r²SCAN": {"method": {"name": "r²SCAN supercell at one k-point, searched from several starting structures in PBEsol, corrected for its size, and set against HSE06's band edges, with the energies of the states that are stable or nearly so from a larger supercell of 128 atoms at four k-points", "program": "VASP 6.6.1 for the supercells and the alignment of the band edges, and our DFT code for the host's permittivities, gap in HSE06 and competing phases, with our own scripts for the search, the relaxations and the size correction", "known_error": "As it's run here, 16 levels of single donors were 0.12 eV from measured ones on average, or 39% of their mean depth. It gave no value for 4 more, which may be the harder ones. The tests of the method as it's run here weren't blind: the calculation, and our rules for which values count, were refined after results on those cases had been seen, though nothing was fitted to them. With earlier builds and no larger supercell, a blind test missed our pass mark on 20 donors, whose depths were 0.15 eV from measured ones on average (75% of the mean depth). Formation energies were checked only for 8 interstitial 3d metals in Si, and were 0.43 eV (16%) from measured ones on average, and mostly too low.", "formation_energies": "They are VASP's, all shifted by under 0.01 eV, which is our DFT code's difference from it on single points at a charge of +1, each with its own elements. That is because VASP's PAW files here are lighter."}, "values": {"host_band_gap_in_HSE06_eV": 1.14, "stable_charges": [1, 0], "further_charges_may_be_stable": true, "transition_levels": [{"charges": "+1/0", "rests_on": "a hydrogen-like model with r²SCAN's band mass", "above_valence_band_eV": 1.11, "below_conduction_band_eV": 0.03, "kind": "shallow donor"}], "formation_energy_with_fermi_level_at_valence_band_top_eV": {"+1": -0.24, "0": 0.88}, "formation_energy_with_fermi_level_in_mid_gap_eV": 0.33, "growth_for_these_energies": {"favours_the_defect": "most", "chemical_potentials_from_elements_at_0_K_eV": {"As": -0.24, "Si": 0.0}, "in_equilibrium_with": ["solid SiAs (structure by analogy)"]}}, "bader_charges": {"method": "Bader's partition of r²SCAN's density in our DFT code, on VASP's structures and spins, in units of e. They are usually much smaller than formal charges.", "doubt": "For this defect, or for many in silicon, our DFT code warned of the partition, or left some electrons in basins without a nucleus. So all these charges may be far off.", "by_the_cell's_charge": {"+1": {"guest": -1.17, "atom_that_it_replaces": 0.0, "nearest_neighbours": [{"element": "Si", "count": 4, "mean_charge": 0.14, "in_the_perfect_crystal": 0.0}]}}}, "second_code": {"method": "Our DFT code repeated the stable states in r²SCAN as single points on VASP's structures and spins, with its own PAW files and its own energies of the elements. It then searched each for a lower electronic state, with the spin free and the atoms held. The structures, the band edges, any change in a larger supercell and any hydrogen-like estimate are taken from the first calculation, so those aren't checked.", "formation_energy_from_the_elements_in_mid_gap": {"VASP_eV": 0.09, "dft_eV": 0.09}, "search_by_charge": {"+1": "It found no state more than 0.05 eV lower."}}}, "HSE06": {"method": {"name": "HSE06 supercell at one k-point, with the atoms relaxed from where r²SCAN left them after a search in PBEsol, and corrected for its size, with r²SCAN's changes of energy in a larger supercell of 128 atoms at four k-points", "program": "Our DFT code, after the semilocal runs in VASP 6.6.1, with our own scripts for the search, the relaxations and the size correction", "known_error": "As it's run here, 19 levels of single donors were 0.10 eV from measured ones on average, or 32% of their mean depth. It gave no value for 1 more, which may be the harder ones. The tests of the method as it's run here weren't blind: the calculation, and our rules for which values count, were refined after results on those cases had been seen, though nothing was fitted to them. With an earlier build of VASP, no larger supercell and the atoms held, a blind test missed our pass mark on 20 donors, whose depths were 0.13 eV from measured ones on average (59% of the mean depth)."}, "values": {"host_band_gap_eV": 1.14, "stable_charges": [1, 0], "further_charges_may_be_stable": true, "transition_levels": [{"charges": "+1/0", "rests_on": "a hydrogen-like model with r²SCAN's band mass", "above_valence_band_eV": 1.11, "below_conduction_band_eV": 0.03, "kind": "shallow donor"}]}}, "DD-RSH-CAM": {"method": {"name": "DD-RSH-CAM supercell at one k-point, with the atoms relaxed from where r²SCAN left them after a search in PBEsol, and corrected for its size, with r²SCAN's changes of energy in a larger supercell of 128 atoms at four k-points", "program": "Our DFT code, after the semilocal runs in VASP 6.6.1, with our own scripts for the search, the relaxations and the size correction", "known_error": "As it's run here, 20 levels of single donors were 0.15 eV from measured ones on average, or 50% of their mean depth, and mostly too deep. The tests of the method as it's run here weren't blind: the calculation, and our rules for which values count, were refined after results on those cases had been seen, though nothing was fitted to them. With an earlier build of VASP, no larger supercell and the atoms held, a blind test missed our pass mark on 17 donors, whose depths were 0.19 eV from measured ones on average (79% of the mean depth)."}, "values": {"host_band_gap_eV": 1.09, "stable_charges": [1, 0], "further_charges_may_be_stable": true, "transition_levels": [{"charges": "+1/0", "above_valence_band_eV": 1.04, "below_conduction_band_eV": 0.05, "doubt": "One of its states may have a widely spread carrier, so it is less sure"}]}}}, "agreement": "The functionals r²SCAN, HSE06 and DD-RSH-CAM agree that this defect can turn positive (a donor level), and that it is stable at a charge of +1 and 0. A level counts here however deep it is, and needn't dope the crystal. Further charges may be stable in each. The one level that can be compared is (+1/0): r²SCAN, HSE06 and DD-RSH-CAM put it 97%, 97% and 95% of the way up their gaps, and differ by 2% of the gap. In r²SCAN and HSE06 it is taken as shallow, with a hydrogen-like model's depth. These results aren't independent: the hybrids start from r²SCAN's structures and spins, or from each other's, and try no other charge, and r²SCAN takes HSE06's band edges.", "formation_energy_from_the_elements_in_mid_gap": {"about": "The guest comes from its element at 0 K, and any atom that it replaces returns to its own, so no compound limits their chemical potentials. The Fermi level is in the middle of HSE06's gap, and each method has its own lowest charge there. The elements have r²SCAN's structures and magnetic orders in each method, but for weak moments and moves worth under 0.05 eV, and any change that r²SCAN found in a larger supercell is added in each. Unless it's noted otherwise, the r²SCAN and rev-vdW-DF2 values are VASP's, shifted by our DFT code's difference from it on single points in r²SCAN. The HSE06 value comes from the same code and supercells as its levels, with no dispersion forces. The rev-vdW-DF2 value comes from single points in VASP on r²SCAN's structures and spins, at each charge within 0.5 eV of the lowest in r²SCAN. HSE06's and rev-vdW-DF2's formation energies haven't been checked against measurements.", "r²SCAN": {"program": "VASP, shifted towards our DFT code", "charge": 1, "energy_eV": 0.09}, "HSE06": {"program": "our DFT code", "charge": 1, "energy_eV": 0.1, "by_charge_with_fermi_level_at_valence_band_top_eV": {"+1": -0.48}}, "rev-vdW-DF2": {"program": "VASP, shifted towards our DFT code", "charge": 1, "energy_eV": 0.18}, "agreement": {"on_the_sign": "too near zero to tell", "spread_eV": 0.09, "spread_as_percent_of_the_mean_size": 73}}, "explaining_quantities": {"about": "These are for the first supercell, and the charges that came out stable, except those whose energy is only an estimate. Each functional relaxes from the last one's structure, and stops once it's predicted to gain under 8 meV more (16 in r²SCAN, after its first step), so distances may be a few hundredths of an Å off its own minimum, or still the last one's. One k-point can split bonds that should be equal, by as much as 6% for a soft centre in a narrow gap, and so a splitting of that size doesn't show a real distortion. A guest's move off its site may be false too. Orbitals are Kohn–Sham ones at the supercell's one k-point, which misses the band edges, and count from that functional's own valence-band top with no correction for the cell's charge, so they aren't transition levels. The nearest atoms needn't all be bonded.", "host_band_edges_on_r²SCAN's_structure_with_the_mean_potentials_aligned": {"r²SCAN": {"valence_band_top_eV": 0.0, "conduction_band_bottom_eV": 0.79}, "HSE06": {"valence_band_top_eV": -0.26, "conduction_band_bottom_eV": 0.88}}, "host_static_permittivity_in_r²SCAN_principal_values": [11.7, 11.7, 11.7], "r²SCAN": {"moments_and_shares": "within VASP's atomic spheres", "nearest_atoms_of_the_replaced_atom_Å": {"Si": [2.35, 2.35, 2.36, 2.36]}, "by_charge": {"+1": {"no_atom_moved_in_this_functional": true, "nearest_atoms_Å": {"Si": [2.42, 2.42, 2.43, 2.43]}, "guest_off_its_site_Å": 0.02, "largest_move_of_a_host_atom_Å": 0.09, "the_cell's_moment_μB": 0, "highest_filled_orbital": {"eV": -0.24, "percent_on_the_guest": 2}, "lowest_empty_orbital": {"eV": 1.07, "percent_on_the_guest": 13}}}}, "HSE06": {"moments_and_shares": "Hirshfeld's and Voronoi's, in our DFT code", "nearest_atoms_of_the_replaced_atom_Å": {"Si": [2.35, 2.35, 2.36, 2.36]}, "by_charge": {"+1": {"no_atom_moved_in_this_functional": true, "nearest_atoms_Å": {"Si": [2.42, 2.42, 2.43, 2.43]}, "guest_off_its_site_Å": 0.02, "largest_move_of_a_host_atom_Å": 0.09, "the_cell's_moment_μB": 0, "highest_filled_orbital": {"eV": -0.31, "percent_on_the_guest": 1}, "lowest_empty_orbital": {"eV": 1.46, "percent_on_the_guest": 4}}}}, "DD-RSH-CAM": {"moments_and_shares": "Hirshfeld's and Voronoi's, in our DFT code", "nearest_atoms_of_the_replaced_atom_Å": {"Si": [2.35, 2.35, 2.36, 2.36]}, "by_charge": {"+1": {"no_atom_moved_in_this_functional": true, "nearest_atoms_Å": {"Si": [2.42, 2.42, 2.43, 2.43]}, "guest_off_its_site_Å": 0.02, "largest_move_of_a_host_atom_Å": 0.09, "the_cell's_moment_μB": 0, "highest_filled_orbital": {"eV": -0.29, "percent_on_the_guest": 1}, "lowest_empty_orbital": {"eV": 1.41, "percent_on_the_guest": 4}}, "0": {"no_atom_moved_in_this_functional": true, "nearest_atoms_Å": {"Si": [2.43, 2.43, 2.44, 2.44]}, "guest_off_its_site_Å": 0.01, "largest_move_of_a_host_atom_Å": 0.08, "the_cell's_moment_μB": 1, "moment_on_the_guest_μB": 0.05, "highest_filled_orbital": {"eV": 1.03, "percent_on_the_guest": 5}, "lowest_empty_orbital": {"eV": 1.45, "percent_on_the_guest": 3}}}}}, "structure": {"host": {"relaxed_in": "r²SCAN", "relaxed_by": "our DFT code", "origin_choice": 2, "cell": {"a": 5.444}, "sites": [["Si", "8a", 0.125, 0.125, 0.125]], "starting_structure": "a measured one from the Crystallography Open Database"}, "defect_in_r²SCAN": {"supercell_vectors_Å": [[8.167, -8.167, 0.0], [8.167, 0.0, 8.167], [0.0, -8.167, 8.167]], "the_16_nearest_atoms_from_the_guest_by_charge_Å": {"+1": [["Si", -1.39, 1.39, 1.42], ["Si", 1.39, -1.39, 1.42], ["Si", -1.41, -1.41, -1.39], ["Si", 1.41, 1.41, -1.39], ["Si", -0.02, 2.73, -2.71], ["Si", 2.73, -0.02, -2.71], ["Si", 0.01, -2.73, -2.71], ["Si", -2.74, 0.01, -2.71], ["Si", 2.73, -2.73, 0.01], ["Si", -2.73, 2.73, 0.01], ["Si", 2.74, 2.74, 0.05], ["Si", 0.02, 2.73, 2.75], ["Si", -2.74, -2.74, 0.05], ["Si", 2.73, 0.02, 2.75], ["Si", -0.03, -2.73, 2.75], ["Si", -2.73, -0.03, 2.75]]}}}, "notes": {"on all the methods": ["Charges from +1 to −1 were calculated, in a supercell of 54 atoms whose images lie 11.5 Å apart. There, at one mean-value k-point, away from Γ, VASP relaxed 18 defect structures with PBEsol, and then, with r²SCAN, the best at each charge that the defect held. A relaxation stops, often at its first step in the second functional, once it is predicted to gain under 4 meV more in the first or 8 meV in the second (16 after its first step), and that gain is counted. One that runs out of steps may have up to 50 meV left. The size correction (after Kumagai and Oba) uses a static permittivity of 11.7. Of the structures in PBEsol, 8 began from random distortions, at charges of +1 and 0. Where PBEsol left other forms near the best there, the lowest few were relaxed in r²SCAN too. That stage found no clearly lower state that is counted.", "At a charge of −1 the extra electrons spread widely from each of the search's usual starting structures that settled in PBEsol, whose conduction band lies too low. So four distorted starting structures were relaxed again at a k-point where that band lies 0.28 eV higher. None gave a settled structure with those electrons localised in the gap. A DX centre isn't ruled out.", "Only the nearest neighbours are listed, so longer bonds may be left out.", "Every value leaves out spin–orbit coupling, which in r²SCAN narrows the host's gap by 0.02 eV (2%).", "The host was relaxed with its symmetry kept. On a coarser k-mesh that both codes took, VASP's gap with the supercell's PAW files differs from our DFT code's in HSE06 by +0.010 eV (+0.9%), and in DD-RSH-CAM by +0.034 eV (+3.1%).", "DD-RSH-CAM's share of exact exchange comes from the electronic permittivity in r²SCAN, and wasn't made self-consistent. Fitted to the screening in the random-phase approximation on r²SCAN's bands, its inverse range is 1.23 Å⁻¹.", "The search can still miss a lower structure. In 91 settled defects of a random sample, twelve further random starting structures at each charge that they held lowered the least energy at some Fermi level by over 0.1 eV in 11, in r²SCAN's first supercell. The median of those falls was 0.4 eV (17% of the gap), and the largest 1.9 eV. Counting unstable charges too, 27 of 424 states fell by over 0.1 eV. This record's values include no such further random structures.", "To scale any error here, 0.1 eV is 8.8% of this crystal's gap in HSE06. The tests and other runs of ours that the methods' notes cite mostly used earlier builds of the programs."], "on r²SCAN": ["Aligned by the mean electrostatic potential, HSE06's valence-band top lies 0.26 eV below r²SCAN's, and its conduction-band bottom 0.09 eV above r²SCAN's, whose gap is 0.79 eV with the supercell's settings. Unless it is said below, a deep level stays put while those edges move, so its depth changes by that edge's shift.", "With r²SCAN, VASP also relaxed the states that are stable or nearly so in a larger supercell, of 128 atoms whose images lie 15.4 Å apart, and corrected them likewise. That changed their energies by 0.00 eV at +1 and −0.05 eV at 0. In that cell they and the perfect crystal were last relaxed with four k-points in place of one, which by itself changed their energies by up to 0.01 eV, except that a state with a trapped or a widely spread carrier kept one, and takes that change from a state without it. The results include those changes, while the structures are the first cell's. Any other charge takes the change of the nearest one that was repeated. Counting from the valence-band top, the first cell alone gave (+1/0) shallow, about 0.027 eV from the conduction-band bottom by a hydrogen-like model.", "The level (+1/0) is shallow: no deeper state of its electron was found by a search that began in PBEsol, and a hydrogen-like model with a calculated band mass of 0.28 free-electron masses binds it by roughly 0.027 eV.", "At a charge of +1, it has 4 Si at 2.43 Å, where Si had 4 Si at 2.36 Å.", "With the Fermi level at the valence-band top, the formation energy is 2.52 eV at a charge of −1. By these runs that charge is never stable, and in a larger cell the defect may not keep it.", "With the Fermi level less than 0.24 eV above the valence-band top its energy is below zero, so it would form until it had pushed the Fermi level back.", "The chemical potentials rest on energies at 0 K in r²SCAN, by our DFT code, of the elements, the host and any competing phases, each relaxed within its symmetry and searched for lower magnetic states in small cells. Those phases were picked from lists of known and predicted crystals by earlier calculations and learned potentials' estimates, so one may have been missed. Unmeasured cells that seem to be only the host with a little of the guest weren't counted.", "The potentials depend on a compound of which our lists have no measured structure. If it isn't really so stable, the defect would usually cost less."], "on HSE06": ["Our DFT code then relaxed the perfect cell and three of the defect's structures in HSE06, on the same lattice. The perfect cell's atoms hardly moved. The valence-band top is the perfect cell's highest level, moved by HSE06's step from its k-point to the true top, and the gap of 1.1 eV is HSE06's by our DFT code.", "At each structure's end our DFT code searched for a lower electronic state, with the net spin free. The atoms were held in that search, so it can miss a state that is lower only once they have moved. For the states that count it found none more than 0.03 eV lower.", "With r²SCAN, VASP also relaxed the states that are stable or nearly so in a larger supercell, of 128 atoms whose images lie 15.4 Å apart, and corrected them likewise. That changed their energies by 0.00 eV at +1 and −0.05 eV at 0. In that cell they and the perfect crystal were last relaxed with four k-points in place of one, which by itself changed their energies by up to 0.01 eV, except that a state with a trapped or a widely spread carrier kept one, and takes that change from a state without it. HSE06 wasn't run in that cell, and its energies at those charges are given the same changes. Any other charge takes the change of the nearest one that was repeated.", "As the Fermi level rises through the gap, the defect's charge goes from +1 to 0. (+1/0) is shallow: no deeper state of its electron was found, and a hydrogen-like model with a calculated band mass of 0.28 free-electron masses binds it by roughly 0.027 eV. No negative state was found to be stable in the gap (though the crossing (+1/−1) lies only 0.18 eV inside the conduction band).", "Counting from the valence-band top, the study from r²SCAN's energies, in the same gap, has (+1/0) shallow, about 0.027 eV from the conduction-band bottom by a hydrogen-like model.", "At a charge of +1, it has 4 Si at 2.43 Å, where Si had 4 Si at 2.36 Å.", "The defect's own relaxation in HSE06 gained 0.00 eV at +1, 0.00 eV at 0 and 0.00 eV at −1.", "A shallow level's depth isn't the hybrid's own, since the model takes the mass and permittivity that the study in r²SCAN used."], "on DD-RSH-CAM": ["Our DFT code then relaxed the perfect cell and three of the defect's structures in DD-RSH-CAM, on the same lattice. The perfect cell's atoms hardly moved. The valence-band top is the perfect cell's highest level, moved by DD-RSH-CAM's step from its k-point to the true top, and the gap of 1.1 eV is DD-RSH-CAM's by our DFT code. DD-RSH-CAM's share of exact exchange falls from 100% at short range to 8% at long range, which is the inverse of the crystal's electronic permittivity, and is half way between at 0.4 Å.", "A carrier is widely spread in the hybrid. Such an electron's level is less sure.", "At each structure's end our DFT code searched for a lower electronic state, with the net spin free. The atoms were held in that search, so it can miss a state that is lower only once they have moved. For the states that count it found none more than 0.03 eV lower.", "With r²SCAN, VASP also relaxed the states that are stable or nearly so in a larger supercell, of 128 atoms whose images lie 15.4 Å apart, and corrected them likewise. That changed their energies by 0.00 eV at +1 and −0.05 eV at 0. In that cell they and the perfect crystal were last relaxed with four k-points in place of one, which by itself changed their energies by up to 0.01 eV, except that a state with a trapped or a widely spread carrier kept one, and takes that change from a state without it. DD-RSH-CAM wasn't run in that cell, and its energies at those charges are given the same changes. Any other charge takes the change of the nearest one that was repeated.", "As the Fermi level rises through the gap, the defect's charge goes from +1 to 0. (+1/0) lies 1.04 eV above the valence-band top and 0.05 eV below the conduction-band bottom. No negative state was found to be stable in the gap (though the crossing (0/−1) lies only 0.30 eV inside the conduction band).", "Counting from the valence-band top, the study from r²SCAN's energies, in HSE06's gap of 1.1 eV, has (+1/0) shallow, about 0.027 eV from the conduction-band bottom by a hydrogen-like model.", "At a charge of +1, it has 4 Si at 2.43 Å, where Si had 4 Si at 2.36 Å. At a charge of 0, with one unpaired electron and 35% of the atoms' spin on seven Si and one As, it has 4 Si at 2.43 Å, where Si had 4 Si at 2.36 Å.", "The defect's own relaxation in DD-RSH-CAM gained 0.00 eV at +1, 0.00 eV at 0 and 0.00 eV at −1. At a charge of 0 a carrier has a wide orbital, which in so small a cell gains up to 0.16 eV too much by exchange with itself, so it may be bound that much less."]}, "run_times": ["HSE06 single point, with a search for lower states, in our DFT code (54 atoms): 11 s on one H100.", "HSE06 relaxation, with a search for lower states, in our DFT code, 4 runs (54 atoms): 12 to 17 s each on one H200.", "HSE06 band edges of the host in our DFT code (2 atoms): 4 s on 16 vCPUs (AMD EPYC).", "DD-RSH-CAM single point, with a search for lower states, in our DFT code (54 atoms): 16 s on one H100.", "DD-RSH-CAM relaxation, with a search for lower states, in our DFT code (54 atoms): 11 s on one H100.", "DD-RSH-CAM band edges of the host in our DFT code (2 atoms): 5 s on 16 vCPUs (AMD EPYC).", "DD-RSH-CAM relaxation, with a search for lower states, in our DFT code, 3 runs (54 atoms): 15 to 25 s each on one H200.", "HSE06 single point of a reference in our DFT code, 2 runs (2 atoms): 7 to 28 s each on 8 vCPUs (AMD EPYC).", "r²SCAN single point, with a search for lower states, in our DFT code, 2 runs (54 atoms): 19 to 21 s each on 8 vCPUs (AMD EPYC).", "r²SCAN single point of a reference in our DFT code, 2 runs (2 atoms): 2 to 5 s each on 8 vCPUs (AMD EPYC)."]}